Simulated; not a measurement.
{"formula": "AgIn2Ga9", "space_group": "P4/mmm", "property": "orbital make-up of the electronic states", "method": {"name": "r²SCAN, with Löwdin's projections of the states", "program": "our DFT code", "known_error": "In our tests on 61 crystals, our DFT code and VASP agreed within 0.05 eV on a centre and 1 point on a share nine times in ten, but another choice of orbitals often changes a share by 10 to 60% of itself, and typically moves a centre by 0.1 eV, or by 0.3 for an early metal's d and 0.7 for a metal's p."}, "notes": ["Our DFT code projects the states on free atoms' orbitals, made orthogonal by Löwdin's method, and our own script averages over energy, so counts and shares are approximate.", "A shell's centre is the mean energy of the middle 80% of its filled states, over all its element's atoms, and its marks are the means around their 10% and 90% points. Its count includes its share of the bonds, so a formally empty shell has one too.", "Energies are from the Fermi level, and states are counted down to −12 eV, or −17 for In 5s, In 5p, Ga 4s and Ga 4p. A shell may have gaps between its marks, so its centre is a mean and needn't be a level. Weight in a distant band can pull a mark far out, and the centre too.", "Densities of states are of both spins, and are converged to about 5%, except beside narrow peaks and in dips. Those at the Fermi level are averaged over about 0.1 eV, so beside a steep edge they take in its tail.", "The rest of the states lies in shells that aren't named, such as most elements' outer s, or in no orbital, as between the atoms. Most metals' empty p shells aren't projected on, so their neighbours' counts and shares take in part of that weight.", "These states are calculated without spin–orbit coupling, which would split In 5p."], "caution": "The crystal's structure or ground state is in some doubt; see the notes after the results.", "values": {"filled_shells": {"Ag 4d": {"electrons_per_atom": 9.7, "centre_eV": -5.62, "lower_mark_eV": -6.6, "upper_mark_eV": -4.0}, "In 5s": {"electrons_per_atom": 1.2, "centre_eV": -4.54, "lower_mark_eV": -8.7, "upper_mark_eV": -1.1}, "In 5p": {"electrons_per_atom": 1.6, "centre_eV": -3.81, "lower_mark_eV": -8.8, "upper_mark_eV": -0.5}, "Ga 4s": {"electrons_per_atom": 1.2, "centre_eV": -5.6, "lower_mark_eV": -10.0, "upper_mark_eV": -1.3}, "Ga 4p": {"electrons_per_atom": 1.9, "centre_eV": -4.06, "lower_mark_eV": -8.9, "upper_mark_eV": -0.6}}, "states_at_the_fermi_level_per_eV_per_atom": 0.38, "mean_states_per_eV_per_atom_in_ranges_from_the_fermi_level": {"−1.5 to 0 eV": 0.38, "−0.3 to 0 eV": 0.37, "0 to 0.3 eV": 0.42, "0 to 1.5 eV": 0.39}, "shares_at_the_fermi_level_percent": {"Ga 4p": 56, "Ga 4s": 20, "In 5p": 14, "In 5s": 5, "Ag 4d": 2, "the rest": 4}, "states_at_the_fermi_level_per_eV_per_atom_of_its_element": {"Ag 4d": 0.079, "In 5s": 0.11, "In 5p": 0.32, "Ga 4s": 0.1, "Ga 4p": 0.29}}, "structure": {"cell": {"a": 3.925, "c": 15.332}, "sites": [["Ag", "1a", 0, 0, 0], ["In", "2g", 0, 0, 0.3479], ["Ga", "1c", 0.5, 0.5, 0], ["Ga", "2e", 0, 0.5, 0.5], ["Ga", "2h", 0.5, 0.5, 0.2709], ["Ga", "4i", 0, 0.5, 0.1424]], "relaxed_in": "r²SCAN", "starting_structure": "a calculated one from the Alexandria database"}, "ground_state": {"method": "r²SCAN", "program": "our DFT code", "energy_above_hull_meV_per_atom": 137, "magnetic_order": "none"}, "notes_on_the_results": {"notes": ["Within 1.5 eV of the Fermi level the density of states, per eV and atom and averaged over about 0.1 eV, is highest (0.43) at +0.35 eV. Within 1.5 eV of the Fermi level it is lowest (0.34) at +0.75 eV.", "The remaining notes are on the crystal's structure and ground state.", "The crystal's relaxation moved far from the starting structure."]}, "run_times": {"this_property": ["Our DFT code, r²SCAN single point with density of states (12 atoms, 243 k-points, 1,445-point k-mesh for the density of states): 18 s on 16 vCPUs (AMD EPYC)."]}}